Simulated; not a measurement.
{"title": "the dangling bond of (*Si)₃Si• taking F from HF, on Si(111), with one H on each top Si atom", "sort": "a dangling bond's halogenation", "process": "chemical etching, by neutral molecules or atoms in a vacuum, with no ions, light or solvent", "equation": "(*Si)₃Si• + HF(g) → (*Si)₃SiF + H(g)", "notation": "A star marks an atom that is bound to the rest of the solid, a dot a dangling bond, and (g) one molecule or atom in the gas.", "surface": "Si(111), with one H on each top Si atom. On the reacting Si atom, H was taken off, which leaves a dangling bond.", "molecules": ["HF, hydrogen fluoride"], "series": [{"series": "A dangling bond takes a halogen from a molecule (the surface: Si(111), with one H on each top Si atom; the site: 1; the atom's end groups: none; the atom's bonds to the solid: 3)", "what_changes": "the etchant", "here": "HF"}, {"series": "A dangling bond takes a halogen from a molecule (the etchant: HF; the atom's end groups: none; the atom's bonds to the solid: 3)", "what_changes": "the surface and its site", "here": "Si(111), with one H on each top Si atom; site 1; (*Si)₃Si"}], "method": {"slab": "The slab was cut from the bulk crystal, with 3 bilayers and an H-capped back. The lowest bilayer and its H are held. For this record DFT relaxed all but the 27 held atoms of the slab's 71 (Si₅₄H₁₇), in a periodic cell of 11.53 by 11.53 Å at 120° (1.15 nm²) that is 25 Å high.", "dft": "Plane-wave PAW DFT, with a cutoff of 570 eV (around which the plane waves fade out), a 2×2 mesh of k-points shifted from Γ by 0.5 and 0.5 of a step, Gaussian smearing of 0.01 eV and a dipole correction. Each gas is one molecule in a box, at the same cutoff. Structures were converged on r²SCAN+rVV10's own forces, to 0.03 eV/Å unless a doubt says otherwise, by our optimiser, in which a learned potential only chooses the next point. Each energy is then a single point with a search for lower electronic states, magnetic ones included. The values in HSE06-D3(BJ), rev-vdW-DF2 and RPBE are such single points on r²SCAN+rVV10's structures, and not those methods' own minima or saddles. RPBE has no dispersion term, so can put a state that dispersion binds, as it does a large adsorbed molecule, far too high. The values on a finer k-mesh are single points on the same structures.", "search": "Paths were searched with the potential PET-MAD (PET-MAD-S 1.6, learned from r²SCAN without spin), with D3(BJ) added. From 1 choice of reacting atoms it relaxed 240 poses with the bonds half made, tried to climb from 28 of them to saddles, and drove the bonds from 78 other starts, and found 0 paths. One of the lowest paths was then tried in DFT. A path, or another reaction altogether, may exist. Beside those counts, a second search from 40 new starts, with another learned potential, offered DFT one further path. The lowest product was also sought by a second search, from new starts.", "zero_point_terms": "They are harmonic, from the vibrations of 6 atoms at and around the reacting bonds, with all the others held.", "warnings": "The optimiser's points go through the program's interface for dynamics, which can warn of a trajectory's energy whenever the search jumps to an unrelated structure. A real change of electronic state at a given structure shows against its single point, and is then listed as a doubt."}, "known_errors": ["For five abstractions of H from silanes and germane by H or Br atoms in the gas, whose measured activation energies are 0.03 to 0.22 eV, r²SCAN+rVV10 and HSE06-D3(BJ) gave no barrier, and CCSD(T) on r²SCAN+rVV10's paths was 67% too low, so all missed our mark.", "In a random 44 steps with a whole barrier, a harder search from another seed moved that by a mean 0.04 eV (3%), and lowered no highest saddle by over 0.05 eV, but in two it found only a barrier 0.3 or 0.5 eV (5 or 48%) higher. Of eight with a partial or stray path, it lowered one by 1.05 eV (75% of those barriers' mean). Of 11 with no barrier, it gave a saddle in one. ", "Energies are electronic ones, extrapolated to no smearing, with no zero-point, thermal or entropy terms and no spin–orbit coupling. They hold for this slab and coverage, and the slab's size wasn't varied for this case."], "doubts": ["Semilocal DFT spreads an unpaired electron too widely, which usually lowers a radical's barriers, and can remove them."], "reacting_bonds": {"mechanism_searched": "The reacting Si atom takes F from the molecule, whose rest leaves as a radical. Its taking H instead wasn't searched, and may be easier.", "where_the_product's_search_began": "directly", "bonds_to_form": ["Si46–F72"], "bonds_to_break": ["F72–H73"]}, "outcome": "No path for this step was found, so the barrier is unknown. The search ended thus: “What was to leave only moved into another bond.” The product is the lowest that a separate search with the potential found, relaxed by DFT.", "values": [{"quantity": "barrier", "definition": "No path was found.", "eV": null}, {"quantity": "adsorption energy", "definition": "The energy of the adsorbed complex less that of the reactants apart. It's negative where the gas binds, before it reacts. Only places near the reacting sites were searched.", "eV": {"r²SCAN+rVV10": -0.18, "HSE06-D3(BJ)": -0.17, "rev-vdW-DF2": -0.17, "RPBE": -0.03, "r²SCAN+rVV10 on a finer k-mesh": -0.18}, "agreement": "The slab's 3 methods with dispersion agree on the sign, and span 0.01 eV, or 6% of r²SCAN+rVV10's value.", "zero_point_term_to_add_eV": {"r²SCAN+rVV10": 0.03}}, {"quantity": "reaction energy", "definition": "The energy of the products apart less that of the reactants apart. It's negative where the step releases energy.", "eV": {"r²SCAN+rVV10": 0.14, "HSE06-D3(BJ)": 0.26, "rev-vdW-DF2": 0.29, "RPBE": 0.37, "r²SCAN+rVV10 on a finer k-mesh": 0.15}, "agreement": "The slab's 3 methods with dispersion agree on the sign, and span 0.15 eV, or 107% of r²SCAN+rVV10's value. RPBE, without dispersion, has the same sign as r²SCAN+rVV10.", "zero_point_term_to_add_eV": {"r²SCAN+rVV10": -0.18}}], "states": {"about": "All of these are r²SCAN+rVV10's, unless a key names another method. An atom's number is its place in the cell, and a bonded neighbour is any atom within about 1.3 times the sum of the covalent radii, which at a saddle can be a mere contact. Energies count from the surface before the step, with any arriving gas far away. Stiff vibrations are the harmonic ones above 1300 cm⁻¹, of the atoms around the reacting bonds alone. Bader's charges are left out where their basins were doubtful, and on a slab with covalent bonds between like atoms, where their signs can mislead. Löwdin's are on another scale, and are too positive by the electrons that their orbitals miss, as their mean shows. Atoms' moments are Hirshfeld's. A slab's gap and edges are those of the whole thin slab at its k-points, surface states and underside included, so they aren't the material's own. Those points omit Γ, so they can overstate even the slab's gap, and serve only to compare states. Where a molecule has no bound empty level, its LUMO is a state of its box. The dipole is the whole cell's, and is positive where its positive end is on top.", "in_order": [{"state": "the surface before the step", "is": "a minimum", "bonded_neighbours_Å": {"Si46": "Si45 2.33, Si37 2.33, Si43 2.33"}, "loewdin_charges_e": {"Si46": 0.03, "mean of all atoms": 0.04}, "moments_muB": {"cell": 1.0, "Si46": 0.6}, "gap_eV": {"r²SCAN+rVV10": 1.1, "HSE06-D3(BJ)": 1.48}, "band_edges_from_the_vacuum_eV": {"r²SCAN+rVV10": {"highest_filled": -5.05, "lowest_empty": -3.95}, "HSE06-D3(BJ)": {"highest_filled": -5.28, "lowest_empty": -3.8}}, "dipole_e_Å": -0.01}, {"state": "the arriving gas", "is": "a molecule of HF", "lengths_Å": {"F72–H73": 0.92}, "stiff_vibrations_per_cm": [4095], "bonded_neighbours_Å": {"F72": "H73 0.92", "H73": "F72 0.92"}, "loewdin_charges_e": {"F72": -0.46, "H73": 0.53, "mean of all atoms": 0.04}, "homo_lumo_gap_eV": {"r²SCAN+rVV10": 9.73, "HSE06-D3(BJ)": 10.74}}, {"state": "the adsorbed complex", "is": "a minimum off the path, the lowest that was found with the gas whole, which may lie at another site", "energy_eV": -0.18, "lengths_Å": {"F72–H73": 0.94, "H73–Si46": 2.45, "F72–Si46": 3.33}, "stiff_vibrations_per_cm": [3698], "bonded_neighbours_Å": {"Si46": "Si45 2.32, Si37 2.33, Si43 2.33", "F72": "H73 0.94", "H73": "F72 0.94"}, "loewdin_charges_e": {"Si46": 0.0, "F72": -0.46, "H73": 0.46, "mean of all atoms": 0.04}, "moments_muB": {"cell": 1.0, "Si46": 0.51}, "gap_eV": {"r²SCAN+rVV10": 0.89, "HSE06-D3(BJ)": 1.25}, "dipole_e_Å": -0.26}, {"state": "the surface after the step", "is": "a minimum", "lengths_Å": {"Si46–F72": 1.62}, "bonded_neighbours_Å": {"Si46": "F72 1.62, Si45 2.35, Si37 2.35, Si43 2.35", "F72": "Si46 1.62"}, "loewdin_charges_e": {"Si46": 0.7, "F72": -0.48, "mean of all atoms": 0.04}, "gap_eV": {"r²SCAN+rVV10": 1.41, "HSE06-D3(BJ)": 1.84}, "band_edges_from_the_vacuum_eV": {"r²SCAN+rVV10": {"highest_filled": -5.23, "lowest_empty": -3.82}, "HSE06-D3(BJ)": {"highest_filled": -5.48, "lowest_empty": -3.64}}, "dipole_e_Å": -0.13}, {"state": "the leaving gas", "is": "an atom of H", "bonded_neighbours_Å": {"H73": "none"}, "loewdin_charges_e": {"H73": 0.0, "mean of all atoms": 0.0}, "moments_muB": {"molecule": 1.0, "H73": 1.0}}]}, "structures": {"about": "Positions in Å of the reacting groups and the atoms that hold them, with the vacuum along +z. The minima and saddles are r²SCAN+rVV10's. The slab is periodic in its plane, so two bonded atoms may be printed a cell apart.", "the surface before the step": "Si37 5.77 5.55 13.77; Si43 1.92 5.55 13.77; Si45 3.85 2.21 13.77; Si46 3.85 4.44 14.46", "the surface after the step": "Si37 5.77 5.56 13.77; Si43 1.92 5.55 13.77; Si45 3.84 2.21 13.77; Si46 3.85 4.44 14.51; F72 3.85 4.44 16.12"}, "run_times": ["r²SCAN+rVV10 relaxation, with the learned potential PET-MAD choosing the steps, 11 runs (71 to 73 atoms): 52 to 242 s each on 16 vCPUs (AMD EPYC).", "r²SCAN+rVV10 single point, with a search for lower electronic states, 16 runs (71 to 73 atoms): 56 to 248 s each on 16 vCPUs (AMD EPYC, Intel Xeon).", "search for the step's paths with the learned potential PET-MAD and D3(BJ), 2 runs (73 atoms): 642 to 1,970 s each on 16 vCPUs (AMD EPYC, Intel Xeon).", "starts for a second search with the learned potential PET-MAD and D3(BJ), 2 runs (73 atoms): 164 to 274 s each on 8 vCPUs (AMD EPYC).", "searches for saddles and their ends with a learned potential, and not DFT, 2 runs (73 atoms): 61 to 63 s each on one shared H100.", "search for the lowest product with the learned potential PET-MAD and D3(BJ) (73 atoms): 80 s on 16 vCPUs (AMD EPYC).", "r²SCAN+rVV10 relaxation of a molecule in the DFT code, with the learned potential PET-MAD choosing the steps, 2 runs (1 to 2 atoms): 11 to 28 s each on 8 vCPUs (AMD EPYC).", "r²SCAN+rVV10 single point of a molecule in the DFT code, with a search for lower electronic states, 4 runs (1 to 2 atoms): 13 to 42 s each on 8 vCPUs (AMD EPYC).", "first guesses at the step's saddles with the learned potential PET-MAD and D3(BJ) (73 atoms): 148 s on 16 vCPUs (Intel Xeon).", "relaxations with a learned potential, and not DFT (72 atoms): 6 s on one shared H100.", "checks of the proposed structures with the learned potential PET-MAD and D3(BJ) (73 atoms): 20 s on 8 vCPUs (AMD EPYC).", "rev-vdW-DF2 single point of a molecule in the DFT code, with a search for lower electronic states, 2 runs (1 to 2 atoms): 9 to 14 s each on 8 vCPUs (AMD EPYC).", "RPBE single point of a molecule in the DFT code, with a search for lower electronic states, 2 runs (1 to 2 atoms): 6 to 9 s each on 8 vCPUs (AMD EPYC).", "HSE06-D3(BJ) single point of a molecule in the DFT code, with a search for lower electronic states, 2 runs (1 to 2 atoms): 10 to 12 s each on 8 vCPUs (AMD EPYC).", "rev-vdW-DF2 single point, with a search for lower electronic states, 5 runs (71 to 73 atoms): 37 to 87 s each on 16 vCPUs (AMD EPYC).", "RPBE single point, with a search for lower electronic states, 5 runs (71 to 73 atoms): 21 to 54 s each on 16 vCPUs (AMD EPYC).", "HSE06-D3(BJ) single point, with a search for lower electronic states, 4 runs (71 to 73 atoms): 14 to 16 s each on one H200.", "r²SCAN+rVV10 force constants by finite differences in the DFT code, 5 runs (71 to 73 atoms): 168 to 635 s each on 16 vCPUs (AMD EPYC).", "r²SCAN+rVV10 force constants by finite differences in the DFT code, 2 runs (1 to 2 atoms): 25 to 32 s each on 8 vCPUs (AMD EPYC).", "single points on a second search's paths with the learned potential PET-MAD and D3(BJ) (73 atoms): 27 s on 4 vCPUs (AMD EPYC).", "r²SCAN+rVV10 search for saddles and their ends in the DFT code, with the learned potential PET-MAD choosing the steps (73 atoms): 690 s on 16 vCPUs (AMD EPYC).", "HSE06-D3(BJ) single point, with a search for lower electronic states (71 atoms): 13 s on one H100."]}